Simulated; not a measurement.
{"property": "XPS core-level shifts at a defect", "host": "zinc-blende ZnS", "formula": "ZnS", "space_group": "F-43m", "defect": "an interstitial H", "symbol": "H_i(+1)", "charge": 1, "series": ["Core-level shifts of the host's atoms around an interstitial guest in zinc-blende ZnS"], "method": "Every value is calculated by DFT, and not measured, in the plane-wave PAW program VASP 6.6.1. The cell has 216 sites, on a lattice from r²SCAN in our DFT code, with one mean-value k-point, a cutoff of 320 eV, a finer grid for the density than usual and the PAW files H, S_GW and Zn. The start is the lowest state of this charge in an earlier search of many sites, shapes and spins, in r²SCAN and HSE06. Its relaxation is in the meta-GGA r²SCAN, as a closed shell. That state's bonds, charges and core levels are used to choose at most three atoms, within 5.5 Å of the defect. On that structure, r²SCAN, the screened hybrid HSE06 and the GGA PBEsol give each one's binding energy as the difference of two total energies (ΔSCF), without and with a whole core hole. Its electron leaves the cell, the valence electrons relax, and the atoms and the other core electrons are held. The hole has no spin, and there is no spin–orbit coupling. Such an energy holds a constant of the PAW file, so only its shift is given, from a reference in the same supercell. Our own code aligns each cell with the perfect one by its far atoms' core levels, and takes out the potential of a charged defect's images, as Kumagai and Oba's point charges (Phys. Rev. B 89, 195205) in the crystal's calculated static permittivity. Bader charges are from critic2, with the smooth valence density summed in the whole density's basins, so they can differ from all-electron ones. The warm-ups start from neutral atoms' density, which in a charged cell draws a harmless warning from VASP's mixer (BRMIX).", "definitions": "A positive shift is to a higher binding energy. It's that between two peaks of one sample, with one Fermi level, in the limit of few defects. A defect that moves the Fermi level also moves all the peaks together, which isn't counted. A charged defect's own potential is counted, with no screening by free carriers or by a nearby defect of the other sign. The initial-state part is from the Kohn–Sham core level in the ground state, and the screening part is the rest, which is negative where the electrons screen the hole better than at the reference. The final state is the one that an SCF with a closed shell reached, and there are no satellites, widths or intensities. Few atoms lie beside a dilute defect, so a shift doesn't show that its peak could be seen. A small v is a vacancy.", "lab_check": "This method missed its lab check, whose mark was a mean miss of 25%. On 36 shifts of a host's atom with one or two known bonds changed, r²SCAN's mean miss was 0.63 eV, or 56% of the measured shifts' mean size (59% in HSE06 and 52% in PBEsol). Of the 34 that were measured at 0.3 eV or more, it gave 33 the right sign and 1 almost no shift, but it gave the smaller shift of Si–H in silicon the wrong sign. All are lines of O, C, Si, Ge or As, so no metal's line was checked, and none was measured at a lone defect in a bulk crystal. They are of the same bond at a surface, at an interface or in a film, where its strain, screening and charge differ. Our shift was too large in 13 of the 14 where our defect was charged (mostly O–H), and too small in 15 of the 22 where it was neutral. On 6 shifts between two forms of a guest, mostly in heavily doped or implanted samples, r²SCAN's mean miss was 2.55 eV (89%), with every sign right. Most of that miss is from two shifts in SiO₂ between forms of opposite charge, which it made about 2.5 times too large.", "known_error": "In our tests in r²SCAN, a cell about twice as large moved 35 shifts at 16 charged defects by a mean 0.02 eV (1.5% of their mean size) and at most 0.08, and 12 shifts at 6 neutral ones by a mean 0.04 eV (6%) and at most 0.15, at a deep defect in silicon. A cutoff of 600 eV with harder PAW files for the light elements moved 20 shifts by a mean 0.01 eV (0.7%). Like atoms' core levels in the perfect cells differ by up to 0.04 eV, and mostly by under 0.01, so a shift of under 0.1 eV means little. Searching 61 defects again, with three times the random moves, found a lower state at 7 of their 183 stable charges (4%).", "notes": ["H has no core level.", "In our tests on a few gas molecules, the frozen core of this PAW file for S made S 2p shifts about 6% larger than all-electron ΔSCF's in PySCF."], "lines": [{"line": "S 2p", "atom": "S2", "which": "an S that is bonded to H, and is on or near a site of its own, 1.3 Å from the nearest part of the defect", "neighbours_in_r²SCAN": "1 H at 1.35 Å and 3 Zn at 2.40 to 2.41 Å", "against": "the line of S in the perfect crystal", "shift_eV": {"r²SCAN": 1.68, "HSE06": 1.76, "PBEsol": 1.49}, "agreement_between_methods": "The three methods agree on the sign. They span 0.27 eV, or 16% of their mean size.", "parts_in_r²SCAN_eV": {"initial_state": 1.42, "screening": 0.26}, "alignment_and_images_included_in_r²SCAN_eV": 0.29, "reference_sites_in_r²SCAN": [{"neighbours": "4 Zn at 2.33 Å", "Bader_charge_e": -0.94}]}, {"line": "Zn 2p", "atom": "Zn3", "which": "the Zn whose bonds the defect changes most, or one of several such, which is on or near a site of its own, 2.1 Å from the nearest part of the defect", "neighbours_in_r²SCAN": "3 S at 2.25 Å", "against": "the line of Zn in the perfect crystal", "shift_eV": {"r²SCAN": 1.13, "HSE06": 1.15, "PBEsol": 1.04}, "agreement_between_methods": "The three methods agree on the sign. They span 0.11 eV, or 10% of their mean size.", "parts_in_r²SCAN_eV": {"initial_state": 1.22, "screening": -0.09}, "alignment_and_images_included_in_r²SCAN_eV": 0.28, "reference_sites_in_r²SCAN": [{"neighbours": "4 S at 2.33 Å", "Bader_charge_e": 0.94}]}], "structure_in_r²SCAN": {"shape": "One H lies between the sites, with 1 S at 1.35 Å. Of the host's other atoms, these have drawn apart: S–Zn from 2.33 to 3.46 Å.", "largest_force_eV_per_Å": 0.03, "triplet_above_the_closed_shell_at_this_structure_and_k_point_eV": 3.14, "nearest_and_most_shifted_atoms": {"columns": "atom, x, y and z (Å from the defect's middle), and initial-state shift (eV; S 2p and Zn 2p) from its own site in the perfect crystal, or for one of the defect's own atoms from its reference", "rows": ["H1 0.000 0.000 0.000 –", "S2 0.777 0.782 0.774 +1.42", "Zn3 -1.221 -1.217 -1.226 +1.22", "Zn4 2.024 -0.853 2.020 +0.54", "Zn5 2.021 2.026 -0.862 +0.54", "Zn6 -0.860 2.030 2.021 +0.54", "S7 -2.175 -2.169 0.576 +0.60", "S8 0.581 -2.170 -2.179 +0.59", "S9 -2.175 0.585 -2.179 +0.59", "S10 0.559 -2.132 3.259 +0.39", "S11 3.265 -2.131 0.555 +0.39", "S12 -2.138 0.564 3.260 +0.39", "S13 3.264 0.564 -2.142 +0.39", "S14 -2.137 3.270 0.554 +0.39", "S15 0.559 3.269 -2.142 +0.39", "Zn16 -0.760 -3.508 1.912 +0.39"]}, "primitive_cell_Å": ["2.6951 -2.6951 0.0000", "-2.6951 0.0000 -2.6951", "2.6951 2.6951 0.0000"], "supercell_matrix": [[-3, 0, 3], [-3, 0, -3], [-3, -6, -3]], "nearest_image_Å": 16.2}, "run_times": ["r²SCAN relaxation in VASP, with core levels and a triplet's single point (217 atoms): 2,118 s on 16 vCPUs (Intel Xeon).", "r²SCAN relaxation of the perfect cell in VASP, with core levels (216 atoms): 794 s on 16 vCPUs (Intel Xeon).", "r²SCAN single point in VASP, and its Bader charges in critic2, 2 runs (216 to 217 atoms): 1,082 to 1,267 s each on 16 vCPUs (AMD EPYC, Intel Xeon).", "r²SCAN single points without a core hole and with each, in VASP, from a semilocal warm-up, 3 runs (216 to 217 atoms): 1,336 to 2,073 s each on 16 vCPUs (AMD EPYC, Intel Xeon).", "HSE06 single point without a core hole, in VASP, from a semilocal warm-up, 2 runs (216 to 217 atoms): 3,442 to 4,973 s each on 16 vCPUs (AMD EPYC).", "HSE06 single point with a core hole, in VASP, from a semilocal warm-up, 4 runs (216 to 217 atoms): 3,780 to 4,248 s each on 16 vCPUs (AMD EPYC, Intel Xeon).", "PBEsol single points without a core hole and with each, in VASP, from a semilocal warm-up, 3 runs (216 to 217 atoms): 1,044 to 1,288 s each on 16 vCPUs (AMD EPYC, Intel Xeon).", "PBEsol single point without a core hole, in VASP, from a semilocal warm-up (216 atoms): 475 s on 16 vCPUs (AMD EPYC)."]}